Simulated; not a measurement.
{"material": "amorphous Mg₀.₈Ga₀.₂O₁.₁ on Si", "family": "amorphous insulators on silicon, germanium and other cubic channels", "design": {"channel": "Si", "host": "Mg", "guest": "Ga", "share": 0.2, "nitrogen": 0}, "what": "one cell of amorphous Mg₀.₈Ga₀.₂O₁.₁", "formula": "Ga12Mg48O66", "method": "Quenched from the melt with the learned potential PET-MAD, which also gave the vibrations, and relaxed with its cell in r²SCAN (our DFT code). The gap with vibrations is from one snapshot, so its difference from the gap at rest is noisy. A gap is at Γ. It passes over one filled level for every 20 anions, and up to as many empty ones that are spread over fewer than ten atoms. The optical permittivity is from r²SCAN in VASP.", "check_against_measurements": {"summary": "This method failed its check, against internal photoemission from one group on 12 channels and photoemission from seven groups on silicon. Between channels, a change in the insulator's conduction edge over the channel's valence edge was 0.68 eV off (root mean square), where 0.5 was allowed and predicting no change gives 0.70. A change of insulator was 0.69 eV off for electrons, against 0.64, and 0.87 for holes, against 0.92. Without silica, both were about twice as far off as predicting no change. Against internal photoemission, the conduction edges of insulators other than silica lay 0.5 eV too low on silicon, on average, and 0.5 eV too high on germanium. Barriers for holes were 0.7 eV too high on average, and Al₂O₃'s and HfO₂'s on silicon 0.9 to 2.3 eV too high. Nine of the alloy channels weren't compared, SiGe among them. The channel's gap, which the barrier for electrons subtracts, is unchecked, as are the density, the permittivity and the bonds.", "properties": {}}, "caveats": ["By our own rule, a cell is partly crystallised if its cations' strongest Bragg peak is over half a perfect crystal's. Glassy ones have 0.15 to 0.4 of it, and some lie between.", "The hybrid's gaps of these glasses can miss those of real films by about 2 eV either way. Silica's is 9.9 eV against a measured 8.9 (Afanas'ev and Stesmans, 2000)."], "quench_ps": 14.1, "partly_crystallised": false, "density_g_cm3": 3.329, "optical_permittivity_zz": 2.944, "gap_ev": {"r2scan": 3.002, "hse06": 4.013, "dielectric_dependent_pbe0": 5.584, "dielectric_dependent_pbe0_with_vibrations": 5.356}, "cations": {"Ga": {"anions_around": 4.083, "median_bond_angstrom": 1.859}, "Mg": {"anions_around": 4.542, "median_bond_angstrom": 2.022}}, "largest_force_left_ev_angstrom": 0.028, "structure_from_learned_potential": {"lattice_angstrom": [[11.526, 0.0, 0.0], [0.0, 11.526, 0.0], [0.0, 0.0, 11.526]], "sites_fractional": [["Mg", 0.9386, 0.3288, 0.7874], ["Mg", 0.4283, 0.4396, 0.6929], ["Mg", 0.3162, 0.7543, 0.319], ["O", 0.2634, 0.1736, 0.3476], ["O", 0.366, 0.6693, 0.7568], ["O", 0.6137, 0.2605, 0.9459], ["Ga", 0.2084, 0.5057, 0.3386], ["O", 0.3466, 0.4427, 0.2858], ["O", 0.991, 0.8828, 0.8516], ["O", 0.1769, 0.7772, 0.9743], ["Mg", 0.2427, 0.867, 0.1159], ["Mg", 0.3957, 0.4591, 0.1183], ["O", 0.6101, 0.5161, 0.3661], ["O", 0.0691, 0.0069, 0.6075], ["Mg", 0.3496, 0.017, 0.8809], ["Mg", 0.5122, 0.7548, 0.7798], ["Mg", 0.706, 0.7135, 0.9371], ["O", 0.069, 0.6351, 0.788], ["Mg", 0.3344, 0.6683, 0.5603], ["O", 0.7205, 0.5598, 0.9901], ["Mg", 0.6224, 0.203, 0.37], ["Mg", 0.277, 0.1791, 0.0368], ["O", 0.7311, 0.9835, 0.8384], ["Mg", 0.5081, 0.2054, 0.8203], ["O", 0.0192, 0.9162, 0.0993], ["O", 0.6396, 0.1488, 0.6768], ["O", 0.1855, 0.7812, 0.6177], ["O", 0.9591, 0.6595, 0.5778], ["Mg", 0.945, 0.5534, 0.2052], ["O", 0.6058, 0.7106, 0.1968], ["O", 0.2113, 0.8832, 0.2851], ["Mg", 0.8785, 0.4994, 0.9859], ["O", 0.4616, 0.56, 0.9944], ["Mg", 0.1162, 0.1929, 0.262], ["O", 0.8828, 0.1551, 0.0366], ["Mg", 0.9766, 0.78, 0.9973], ["O", 0.5352, 0.1719, 0.2219], ["O", 0.8459, 0.4831, 0.7753], ["O", 0.946, 0.2479, 0.5314], ["O", 0.4402, 0.7578, 0.441], ["O", 0.8316, 0.0431, 0.4967], ["Ga", 0.6985, 0.5381, 0.7348], ["Mg", 0.1679, 0.6382, 0.0775], ["O", 0.8755, 0.1705, 0.7606], ["Mg", 0.1109, 0.4063, 0.0834], ["Mg", 0.4808, 0.9191, 0.492], ["Mg", 0.4575, 0.4484, 0.414], ["Mg", 0.2041, 0.4145, 0.5995], ["O", 0.2628, 0.0087, 0.0246], ["Ga", 0.5445, 0.2619, 0.0933], ["Ga", 0.2588, 0.2564, 0.7693], ["Mg", 0.0573, 0.1774, 0.6469], ["O", 0.5728, 0.4535, 0.7794], ["O", 0.8005, 0.8157, 0.032], ["Mg", 0.7317, 0.9369, 0.4087], ["Mg", 0.3343, 0.1892, 0.5103], ["O", 0.9802, 0.8225, 0.4147], ["O", 0.3271, 0.7178, 0.1544], ["Ga", 0.2157, 0.9399, 0.634], ["O", 0.365, 0.4977, 0.5502], ["O", 0.1087, 0.1992, 0.8186], ["Mg", 0.5943, 0.4548, 0.9567], ["Ga", 0.9698, 0.5476, 0.6866], ["O", 0.5499, 0.8014, 0.9485], ["O", 0.0012, 0.3832, 0.9401], ["O", 0.1264, 0.4299, 0.4516], ["Ga", 0.6162, 0.9451, 0.953], ["Ga", 0.9474, 0.9372, 0.5246], ["O", 0.8761, 0.4901, 0.4151], ["Mg", 0.752, 0.1511, 0.9272], ["Mg", 0.8879, 0.9903, 0.773], ["O", 0.4724, 0.2746, 0.4364], ["O", 0.6762, 0.6947, 0.7714], ["O", 0.3824, 0.2881, 0.1022], ["Mg", 0.1227, 0.4769, 0.8519], ["Mg", 0.3892, 0.256, 0.2755], ["O", 0.2759, 0.4251, 0.7744], ["Mg", 0.4792, 0.7048, 0.0796], ["O", 0.224, 0.6479, 0.413], ["Mg", 0.5887, 0.6906, 0.3726], ["Ga", 0.6174, 0.0018, 0.7222], ["O", 0.8438, 0.4321, 0.1438], ["Mg", 0.3433, 0.5483, 0.8838], ["Mg", 0.7977, 0.1868, 0.6015], ["Mg", 0.7176, 0.7669, 0.62], ["O", 0.6774, 0.0403, 0.057], ["Mg", 0.0368, 0.9048, 0.2686], ["O", 0.4286, 0.2679, 0.6805], ["Ga", 0.7251, 0.46, 0.4643], ["Ga", 0.7543, 0.7776, 0.1842], ["O", 0.7656, 0.1689, 0.2823], ["Mg", 0.8571, 0.6773, 0.429], ["O", 0.9803, 0.2845, 0.2955], ["Mg", 0.2135, 0.0179, 0.3837], ["O", 0.9891, 0.6195, 0.0483], ["O", 0.047, 0.055, 0.3437], ["O", 0.7011, 0.306, 0.5044], ["O", 0.0543, 0.415, 0.6928], ["Mg", 0.8543, 0.2686, 0.176], ["Mg", 0.0945, 0.7188, 0.4886], ["O", 0.5741, 0.4141, 0.1302], ["Mg", 0.8564, 0.9863, 0.0918], ["O", 0.5122, 0.0235, 0.8482], ["O", 0.5655, 0.8732, 0.6474], ["O", 0.3468, 0.1865, 0.8804], ["O", 0.8288, 0.6598, 0.2587], ["Mg", 0.6961, 0.5244, 0.1773], ["O", 0.8639, 0.8679, 0.6489], ["O", 0.7796, 0.925, 0.2437], ["O", 0.2119, 0.2414, 0.6129], ["Ga", 0.9812, 0.369, 0.4313], ["O", 0.3207, 0.0023, 0.527], ["O", 0.223, 0.501, 0.9943], ["Mg", 0.1263, 0.9408, 0.9359], ["Mg", 0.9916, 0.7759, 0.7179], ["Mg", 0.9066, 0.1468, 0.3804], ["O", 0.7153, 0.7754, 0.4517], ["O", 0.1138, 0.5222, 0.2125], ["Mg", 0.6516, 0.0476, 0.2233], ["Mg", 0.216, 0.7499, 0.8024], ["Mg", 0.5599, 0.2613, 0.5837], ["Mg", 0.0274, 0.2115, 0.9708], ["O", 0.7113, 0.5708, 0.5799], ["O", 0.1336, 0.2391, 0.0993], ["O", 0.586, 0.0192, 0.3984], ["O", 0.2455, 0.9275, 0.7891]]}, "structure_after_r2scan": {"lattice_angstrom": [[11.506, -0.185, 0.258], [-0.185, 11.556, 0.046], [0.258, 0.046, 11.485]], "sites_fractional": [["Mg", 0.9221, 0.336, 0.7945], ["Mg", 0.4311, 0.4371, 0.6892], ["Mg", 0.3186, 0.7585, 0.3198], ["O", 0.2623, 0.1709, 0.3437], ["O", 0.3611, 0.674, 0.754], ["O", 0.6229, 0.2596, 0.9413], ["Ga", 0.2111, 0.5087, 0.3395], ["O", 0.348, 0.4443, 0.2846], ["O", 0.9959, 0.8784, 0.8508], ["O", 0.1758, 0.7781, 0.9777], ["Mg", 0.2462, 0.8652, 0.1145], ["Mg", 0.3946, 0.4535, 0.1151], ["O", 0.6141, 0.5132, 0.3611], ["O", 0.0622, 0.0162, 0.6133], ["Mg", 0.3507, 0.0199, 0.8801], ["Mg", 0.5103, 0.7543, 0.7822], ["Mg", 0.7087, 0.7147, 0.9321], ["O", 0.066, 0.6306, 0.7904], ["Mg", 0.3376, 0.6658, 0.5598], ["O", 0.7243, 0.5641, 0.992], ["Mg", 0.6245, 0.2026, 0.3639], ["Mg", 0.2757, 0.1803, 0.0343], ["O", 0.7338, 0.9805, 0.8322], ["Mg", 0.5159, 0.2115, 0.8172], ["O", 0.017, 0.9175, 0.0991], ["O", 0.6381, 0.1529, 0.6775], ["O", 0.1679, 0.7905, 0.6232], ["O", 0.9607, 0.654, 0.5771], ["Mg", 0.938, 0.5483, 0.2242], ["O", 0.6031, 0.707, 0.1987], ["O", 0.2086, 0.8811, 0.2859], ["Mg", 0.8786, 0.5034, 0.9993], ["O", 0.4598, 0.5601, 0.9904], ["Mg", 0.1185, 0.1922, 0.2606], ["O", 0.8838, 0.1525, 0.035], ["Mg", 0.9787, 0.7758, 0.0007], ["O", 0.5415, 0.1723, 0.2176], ["O", 0.8388, 0.4815, 0.7675], ["O", 0.9466, 0.2489, 0.5298], ["O", 0.4409, 0.7609, 0.4413], ["O", 0.8285, 0.042, 0.5016], ["Ga", 0.6981, 0.5389, 0.7233], ["Mg", 0.1665, 0.6375, 0.0813], ["O", 0.8762, 0.1735, 0.762], ["Mg", 0.1022, 0.408, 0.0905], ["Mg", 0.4775, 0.9208, 0.4965], ["Mg", 0.4581, 0.4456, 0.4095], ["Mg", 0.2063, 0.4126, 0.6006], ["O", 0.2634, 0.0099, 0.0271], ["Ga", 0.5483, 0.2624, 0.0879], ["Ga", 0.2651, 0.2531, 0.7674], ["Mg", 0.0532, 0.1881, 0.6544], ["O", 0.5704, 0.4541, 0.7783], ["O", 0.8034, 0.8127, 0.0303], ["Mg", 0.7292, 0.9414, 0.4084], ["Mg", 0.3298, 0.1863, 0.5038], ["O", 0.9795, 0.8238, 0.4165], ["O", 0.3267, 0.719, 0.1549], ["Ga", 0.2057, 0.9481, 0.6392], ["O", 0.3694, 0.4981, 0.549], ["O", 0.1169, 0.1895, 0.8233], ["Mg", 0.5963, 0.4616, 0.9536], ["Ga", 0.9736, 0.5437, 0.6861], ["O", 0.5521, 0.7983, 0.9483], ["O", 0.993, 0.3828, 0.9438], ["O", 0.1317, 0.4246, 0.4541], ["Ga", 0.6158, 0.9437, 0.9519], ["Ga", 0.9486, 0.9426, 0.5222], ["O", 0.8849, 0.4896, 0.4038], ["Mg", 0.7567, 0.1475, 0.9251], ["Mg", 0.898, 0.9867, 0.7708], ["O", 0.4724, 0.273, 0.4312], ["O", 0.6732, 0.6926, 0.7669], ["O", 0.3852, 0.2827, 0.1016], ["Mg", 0.121, 0.4731, 0.8524], ["Mg", 0.394, 0.2521, 0.2724], ["O", 0.2765, 0.4234, 0.7741], ["Mg", 0.4808, 0.7006, 0.0818], ["O", 0.2264, 0.6483, 0.419], ["Mg", 0.5918, 0.6904, 0.3763], ["Ga", 0.6192, 0.0048, 0.724], ["O", 0.8363, 0.4298, 0.153], ["Mg", 0.342, 0.5492, 0.8817], ["Mg", 0.7979, 0.1883, 0.6026], ["Mg", 0.7172, 0.7818, 0.6241], ["O", 0.6794, 0.0351, 0.0551], ["Mg", 0.0341, 0.9053, 0.2671], ["O", 0.4308, 0.2679, 0.679], ["Ga", 0.7297, 0.457, 0.4533], ["Ga", 0.7543, 0.7744, 0.184], ["O", 0.7698, 0.1622, 0.2821], ["Mg", 0.8518, 0.6808, 0.4379], ["O", 0.9843, 0.2853, 0.2912], ["Mg", 0.2096, 0.0155, 0.3838], ["O", 0.9893, 0.6182, 0.0619], ["O", 0.0437, 0.0532, 0.3472], ["O", 0.7035, 0.303, 0.4959], ["O", 0.0525, 0.4092, 0.6969], ["Mg", 0.8571, 0.2659, 0.1743], ["Mg", 0.0945, 0.7244, 0.4861], ["O", 0.5701, 0.4158, 0.1253], ["Mg", 0.8567, 0.9835, 0.0895], ["O", 0.5152, 0.0245, 0.8544], ["O", 0.5638, 0.877, 0.651], ["O", 0.3526, 0.1884, 0.879], ["O", 0.8229, 0.6617, 0.2663], ["Mg", 0.6898, 0.5238, 0.1812], ["O", 0.8694, 0.8644, 0.6499], ["O", 0.7748, 0.9226, 0.2423], ["O", 0.2142, 0.2421, 0.6128], ["Ga", 0.9854, 0.3694, 0.4282], ["O", 0.3156, 0.0036, 0.5251], ["O", 0.217, 0.5013, 0.9937], ["Mg", 0.1257, 0.9428, 0.9402], ["Mg", 0.9968, 0.7734, 0.7133], ["Mg", 0.9055, 0.1484, 0.3816], ["O", 0.7122, 0.781, 0.457], ["O", 0.1123, 0.5231, 0.2205], ["Mg", 0.6516, 0.0451, 0.2219], ["Mg", 0.211, 0.7536, 0.8045], ["Mg", 0.5587, 0.2542, 0.5755], ["Mg", 0.0297, 0.214, 0.9687], ["O", 0.7154, 0.568, 0.5674], ["O", 0.1327, 0.2421, 0.0967], ["O", 0.5844, 0.023, 0.4008], ["O", 0.2462, 0.9324, 0.7896]]}, "run_times": ["r²SCAN and HSE06 on the channel's crystal in our DFT code (8 atoms): 26 s on 16 vCPUs (Intel Xeon).", "melt, quench and vibrations of the glass with PET-MAD, 6 runs (126 atoms): 2,726 to 3,379 s each on 4 vCPUs (AMD EPYC).", "r²SCAN relaxation of the glass in our DFT code, 6 runs (126 atoms): 96 to 227 s each on 16 vCPUs (AMD EPYC).", "levels of the glass in our DFT code, once with HSE06 and twice with dielectric-dependent PBE0, 6 runs (126 atoms): 321 to 551 s each on 16 vCPUs (AMD EPYC).", "melt and quench of the insulator on the channel with PET-MAD, 10 runs (251 atoms): 647 to 2,565 s each on 16 vCPUs (AMD EPYC, Intel Xeon).", "r²SCAN relaxation of the stack in our DFT code, 10 runs (251 atoms): 92 to 632 s each on 16 vCPUs (AMD EPYC, Intel Xeon)."]}